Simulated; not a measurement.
{"formula": "Ca3AlP3", "space_group": "Pnma", "property": "point defect", "of": {"defect": "La on Ca's site", "site": ["Ca", "4c", 0.0716, 0.25, 0.1043]}, "method": {"name": "r²SCAN supercell at one k-point, searched from several starting structures in PBEsol, corrected for its size, and set against HSE06's band edges", "program": "VASP 6.6.1, with our DFT code for the band edges and the permittivity, and pydefect 0.10.1 for the correction"}, "notes": ["Charges from +1 to −1 were calculated, in a supercell of 84 atoms whose images lie 12.0 Å apart. There, at one mean-value k-point, away from Γ, VASP relaxed twelve defect structures with PBEsol, and then, with r²SCAN, the best at each charge that the defect held. A relaxation stops, often at its first step in the second functional, once it is predicted to gain under 4 meV more in the first or 8 meV in the second, and that gain is counted. One that runs out of steps may have up to 50 meV left. The size correction (after Kumagai and Oba) uses a static permittivity of 15.0 to 16.9 by axis. Of three sites it is on the one that is lowest at a charge of +1, by 0.23 and 0.32 eV in PBEsol. Its other charges were started only there, and on another site its levels may differ.", "Only the nearest neighbours are listed, so longer bonds may be left out.", "The remaining notes are on the crystal's structure and ground state.", "The gap in r²SCAN is typically 20 to 30% too narrow, by our tests."], "caution": "Some of these results are doubtful; see the notes after them.", "values": {"host_band_gap_eV": 1.56, "stable_charges": [1, 0], "transition_levels": [{"charges": "+1/0", "above_valence_band_eV": 1.54, "below_conduction_band_eV": 0.02, "kind": "shallow donor"}], "formation_energy_with_fermi_level_at_valence_band_top_eV": {"+1": -0.88, "0": 0.66}, "formation_energy_with_fermi_level_in_mid_gap_eV": -0.1, "growth_for_these_energies": {"favours_the_defect": "most", "chemical_potentials_from_elements_at_0_K_eV": {"La": -1.86, "Ca": -1.19}, "in_equilibrium_with": ["solid Ca₃Al₂P₄ from the Materials Project", "solid LaAl₃ from the Materials Project", "solid LaP from the Materials Project"]}}, "structure": {"cell": {"a": 11.985, "b": 4.072, "c": 13.081}, "sites": [["Ca", "4c", 0.0716, 0.25, 0.1043], ["Ca", "4c", 0.2732, 0.25, 0.2902], ["Ca", "4c", 0.3548, 0.25, 0.001], ["Al", "4c", 0.0568, 0.25, 0.7027], ["P", "4c", 0.0414, 0.25, 0.3506], ["P", "4c", 0.0976, 0.25, 0.8822], ["P", "4c", 0.24, 0.25, 0.6271]], "relaxed_in": "r²SCAN", "starting_structure": "a calculated one from the Alexandria database"}, "ground_state": {"method": "r²SCAN", "program": "our DFT code", "energy_above_hull_meV_per_atom": 0, "magnetic_order": "none"}, "notes_on_the_results": {"notes": ["Aligned by the mean electrostatic potential, HSE06's valence-band top lies 0.27 eV below r²SCAN's, and its conduction-band bottom 0.09 eV above r²SCAN's, whose gap is 1.20 eV with the supercell's settings. Unless it is said below, a deep level stays put while those edges move, so its depth changes by that edge's shift.", "The level (+1/0) is shallow: no deeper state of its electron was found by a search that began in PBEsol, and a hydrogen-like model with a calculated band mass of 0.39 free-electron masses binds it by roughly 0.021 eV.", "At a charge of +1, it has 6 P at 2.89 to 3.25 Å and 1 Ca at 3.51 Å, where Ca had 6 P at 2.88 to 3.24 Å and 1 Ca at 3.43 Å.", "Where La has a partly filled d or f shell, its levels are less sure, since r²SCAN misplaces such a shell. At a charge of −1 the extra electrons spread widely from each of the search's usual starting structures that settled in PBEsol, whose conduction band lies too low. So four distorted starting structures were relaxed again at a k-point where that band lies 0.50 eV higher. None gave a settled structure with those electrons localised in the gap. A DX centre isn't ruled out.", "With the Fermi level less than 0.88 eV above the valence-band top its energy is below zero, so it would form until it had pushed the Fermi level back.", "The remaining notes are on the crystal's structure and ground state.", "Learned potentials relaxed some other structures of this formula and put them higher, and DFT didn't calculate them, so one may still be lower."], "on_the_method": {"known_error": "Twenty donors' levels were 0.15 eV from measured ones on average, but the seven deeper than 0.1 eV were 0.4 off and the worst 1.4; formation energies were 0.5 eV off for Schottky and Frenkel pairs, nearly all in halides, and a like calculation of neutral oxygen vacancies was 0.8 eV off."}}, "run_times": {"this_property": ["Our DFT code, r²SCAN single point (28 atoms, 20 k-points): 18 s on 4 vCPUs (AMD EPYC).", "Our DFT code, HSE06 single point (28 atoms, 24 k-points): 2.5 min on 32 vCPUs (AMD EPYC).", "Our DFT code, r²SCAN single point with band energies (28 atoms, 32 k-points, bands at 4 k-points): 25 s on 4 vCPUs (AMD EPYC).", "Our DFT code, r²SCAN DFPT Γ-point phonons, permittivity and Born charges with their ground state (28 atoms, 40 k-points, further k-points of its own for the field's response): 2.8 min on 16 vCPUs (AMD EPYC).", "pydefect, finite-size charge corrections, 11 runs: 2 to 3 s each on 4 vCPUs (AMD EPYC), summing to 26 s.", "Its runs, timed or not, include those on the perfect crystal, and any on an element, but not those behind its hull of competing phases."]}}